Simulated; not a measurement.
{"formula": "La3MgZn", "space_group": "Cmcm", "property": "magnetic moments under pressure", "method": {"name": "r²SCAN, from cells of slightly less and more volume with the shape and atoms relaxed, at 0 K", "program": "dft", "known_error": "In our tests of r²SCAN on three strongly magnetic metals, the net moment's fall with pressure was within 12% of the measured one in two of them, but three times too small in YFe₂, and in 29 crystals whose d ln m/d ln V was 1 or more, another meta-GGA found no magnetic order in half, and typically differed by a factor of two in the rest."}, "caution": "The crystal's structure or ground state is in some doubt; see the notes after the results.", "values": {"log_moment_slope_with_log_volume": 1.64, "hydrostatic_bulk_modulus_GPa": 33.5}, "structure": {"cell": {"a": 5.527, "b": 20.125, "c": 5.525}, "sites": [["La", "4c", 0, 0.0644, 0.25], ["La", "4c", 0, 0.2498, 0.25], ["La", "4c", 0, 0.4343, 0.25], ["Mg", "4c", 0, 0.8442, 0.25], ["Zn", "4c", 0, 0.6569, 0.25]], "relaxed_in": "r²SCAN", "starting_structure": "a calculated one from the Alexandria database"}, "ground_state": {"method": "r²SCAN", "program": "dft", "energy_above_hull_meV_per_atom": 44, "magnetic_order": "antiferromagnetic", "kind_of_order_is_decided_in_this_method": false}, "notes_on_the_results": {"notes": ["With 2% less and more volume (steps of 0.02 in ln V), and the shape and atoms relaxed, in the same magnetic order, the pressure changes by +0.69 and −0.65 GPa, which is a bulk modulus of 33.5 GPa. Each 1% of volume changes a by 0.29%, b by 0.42% and c by 0.29%.", "The integral of the spin density's size, which is 0.23 μB per atom, changes by −3.60% when squeezed and by +2.96% when stretched, so d ln m/d ln V is 1.64.", "The remaining notes are on the crystal's structure and ground state.", "The magnetic order is undecided, since the lowest states are too close to rank with confidence. DFT often gives a metal weak moments that the real one lacks, so this one's may not be real."]}, "run_times": {"this_property": ["r²SCAN relaxation in a fixed cell, 6 runs (20 atoms, 160 k-points, spin-polarised): from 60 s to 2.8 min (both of those: 3 steps) on 16 vCPUs, summing to 9.2 min."]}}